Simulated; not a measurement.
{"formula": "Mg2Pd3Ag3", "space_group": "Pmmm", "property": "orbital make-up of the electronic states", "method": {"name": "r²SCAN, with Löwdin's projections of the states", "program": "our DFT code", "known_error": "In our tests on 61 crystals, our DFT code and VASP agreed within 0.05 eV on a centre and 1 point on a share nine times in ten, but another choice of orbitals often changes a share by 10 to 60% of itself, and typically moves a centre by 0.1 eV, or by 0.3 for an early metal's d and 0.7 for a metal's p."}, "notes": ["Our DFT code projects the states on free atoms' orbitals, made orthogonal by Löwdin's method, and our own script averages over energy, so counts and shares are approximate.", "A shell's centre is the mean energy of the middle 80% of its filled states, over all its element's atoms, and its marks are the means around their 10% and 90% points. Its count includes its share of the bonds, so a formally empty shell has one too.", "Energies are from the Fermi level, and states are counted down to −12 eV. A shell may have gaps between its marks, so its centre is a mean and needn't be a level. Weight in a distant band can pull a mark far out, and the centre too.", "Densities of states are of both spins, and are converged to about 5%, except beside narrow peaks and in dips. Those at the Fermi level are averaged over about 0.1 eV, so beside a steep edge they take in its tail."], "caution": "Some of these results are doubtful; see the notes after them.", "values": {"filled_shells": {"Pd 4d": {"electrons_per_atom": 9.6, "centre_eV": -2.51, "lower_mark_eV": -4.6, "upper_mark_eV": -1.3}, "Ag 4d": {"electrons_per_atom": 9.9, "centre_eV": -4.86, "lower_mark_eV": -5.8, "upper_mark_eV": -3.0}}, "states_at_the_fermi_level_per_eV_per_atom": 0.19, "mean_states_per_eV_per_atom_in_ranges_from_the_fermi_level": {"−1.5 to 0 eV": 0.6, "−0.3 to 0 eV": 0.25, "0 to 0.3 eV": 0.17, "0 to 1.5 eV": 0.25}, "shares_at_the_fermi_level_percent": {"Pd 4d": 21, "Ag 4d": 4, "the rest": 75}, "states_at_the_fermi_level_per_eV_per_atom_of_its_element": {"Pd 4d": 0.11, "Ag 4d": 0.021}}, "structure": {"cell": {"a": 4.046, "b": 4.154, "c": 7.664}, "sites": [["Mg", "2q", 0, 0, 0.2371], ["Pd", "1b", 0.5, 0, 0], ["Pd", "1d", 0.5, 0, 0.5], ["Pd", "1e", 0, 0.5, 0], ["Ag", "1g", 0, 0.5, 0.5], ["Ag", "2t", 0.5, 0.5, 0.2472]], "relaxed_in": "r²SCAN", "starting_structure": "a calculated one from the Alexandria database"}, "ground_state": {"method": "r²SCAN", "program": "our DFT code", "energy_above_hull_meV_per_atom": 13, "magnetic_order": "none"}, "notes_on_the_results": {"notes": ["Within 1.5 eV of the Fermi level the density of states, per eV and atom and averaged over about 0.1 eV, is highest (1.45) at −1.35 eV. Within 1.5 eV of the Fermi level it is lowest (0.17) at +0.20 eV.", "The rest of the states lies in shells that aren't named, such as most elements' outer s, or in no orbital, as between the atoms. At the Fermi level it is so large that the named shells are a poor description. Most metals' empty p shells aren't projected on, so their neighbours' counts and shares take in part of that weight."]}, "run_times": {"this_property": ["Our DFT code, r²SCAN single point with density of states (8 atoms, 405 k-points, 2,304-point k-mesh for the density of states): 23 s on 16 vCPUs (AMD EPYC)."]}}